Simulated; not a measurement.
{"formula": "Ca11Mn2N10", "space_group": "Cm", "property": "Bader charges", "method": {"name": "r²SCAN, with Bader's analysis of the density", "program": "our DFT code", "known_error": "In our tests on over 100 crystals, our DFT code's and VASP's mean charges of an element differed by 0.01 e in the median, and by about 0.3 e at most, in perchlorates, where our DFT code's match a calculation with all the electrons."}, "notes": ["Sites are numbered by element in the order of the structure's list, and are given only where an element's atoms differ by 0.05 e or more.", "A Bader charge is not an oxidation state: in a salt it's usually smaller, and in an alloy it also counts how the atoms share the space.", "Our own script averages the atoms' charges, and gives any maximum of the density on a bond between two like atoms of a non-metal or metalloid to those atoms.", "The remaining notes are on the crystal's structure and ground state.", "r²SCAN can choose the wrong magnetic order, or give one to a crystal that really has none."], "caution": "The crystal's structure or ground state is in some doubt; see the notes after the results.", "structure": {"cell": {"a": 6.326, "b": 10.414, "c": 12.294, "beta": 93.58}, "sites": [["Ca", "2a", 0, 0, 0], ["Ca", "2a", -0.2027, 0, 0.6373], ["Ca", "2a", 0.2183, 0, 0.2556], ["Ca", "4b", 0.2068, 0.2152, 0.5026], ["Ca", "4b", 0.315, 0.305, 0.2477], ["Ca", "4b", 0.3983, 0.1935, 1.0167], ["Ca", "4b", 0.2519, 0.1965, 0.7558], ["Mn", "2a", 0.6283, 0, 0.3849], ["Mn", "2a", 0.5857, 0, 0.8778], ["N", "2a", 0.3122, 0, 0.8928], ["N", "2a", 0.8861, 0, 0.3657], ["N", "4b", 0.1051, 0.166, 0.1313], ["N", "4b", -0.0389, 0.1965, 0.6329], ["N", "4b", 0.2061, 0.3575, 0.9012], ["N", "4b", 0.4854, 0.1422, 0.3669]], "relaxed_in": "r²SCAN", "starting_structure": "a calculated one from the Materials Project"}, "values": {"mean_charges_e": {"Ca": 1.43, "Mn": 0.95, "N": -1.76}, "charges_of_unlike_sites_e": {"N1": -1.66, "N2": -1.46, "N3": -2.02, "N4": -2.02, "N5": -1.55, "N6": -1.66}, "mean_basin_volumes_Å3": {"Ca": 14.1, "Mn": 17.2, "N": 21.4}}, "ground_state": {"method": "r²SCAN", "program": "our DFT code", "energy_above_hull_meV_per_atom": 79, "magnetic_order": "ferromagnetic", "kind_of_order_is_decided_in_this_method": false}, "notes_on_the_results": {"notes": ["The remaining notes are on the crystal's structure and ground state.", "The crystal's relaxation moved far from the starting structure.", "The magnetic order is undecided, since the lowest states are too close to rank with confidence.", "Without a U, the gap in r²SCAN of a compound with moments on an open d shell can be several times too narrow."]}, "run_times": {"this_property": ["Our DFT code, r²SCAN single point with Bader charges (23 atoms, 96 k-points, spin-polarised): 89 s on 16 vCPUs (AMD EPYC)."]}}